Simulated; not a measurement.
{"formula": "SrGe(PO4)2", "space_group": "C2/m", "property": "vacancy", "of": {"defect": "Ge vacancy", "charge": 0}, "method": {"name": "r²SCAN supercell, relaxed in a fixed cell", "program": "dft", "known_error": "In 25 pure metals the vacancy's energy was 0.3 eV from the measured one on average and up to 1.1 eV off, and five vacancies other than O's in compounds with a gap were 0.2 to 1.1 eV too low; no alloy or metallic compound was checked, and of magnetic compounds only two oxides, whose O vacancies were 0.3 and 0.9 eV too high."}, "notes": ["It is in a supercell of 96 atoms that repeats every 10.3 Å.", "In the compound the chemical potential of Ge is at most its element's, and wherever it is lower, the vacancy costs less by as much.", "Only the neutral defect was calculated, though in a crystal with a gap a charged one may cost less.", "The remaining notes are on the crystal's structure and ground state.", "A measured crystal that otherwise matches it is reported with a distortion to a lower symmetry, which the calculated one lacks.", "The gap in r²SCAN is typically 20 to 30% too narrow, by our tests."], "caution": "Some of these results are doubtful; see the notes after them.", "structure": {"cell": {"a": 7.851, "b": 5.091, "c": 7.35, "beta": 94.3}, "sites": [["Sr", "2a", 0, 0, 0], ["Ge", "2c", 0, 0, 0.5], ["P", "4i", 0.368, 0, 0.7067], ["O", "4i", 0.2318, 0, 0.5476], ["O", "4i", 0.3088, 0, 0.8971], ["O", "8j", 0.0183, 0.252, 0.3131]], "relaxed_in": "r²SCAN", "starting_structure": "a calculated one from the Materials Project"}, "values": {"formation_energy_with_its_atom_put_in_its_element_eV": 11.96, "element_as": "Ge (space group Fd-3m)", "change_of_net_moment_muB": 0.0}, "ground_state": {"method": "r²SCAN", "program": "dft", "energy_above_hull_meV_per_atom": 0, "magnetic_order": "none"}, "notes_on_the_results": {"notes": ["Those differ slightly, which adds to the error of any difference between the runs, and can by itself fail a check.", "With no atom moved, it would take 14.76 eV in a run without spin, and perhaps far less with spin.", "Relaxing moves the nearest atoms: 6 O by between 1.10 Å inwards and 0.63 Å outwards. That counts only the distance from the site, and the whole move is up to 1.84 Å. The distances that shorten by 0.4 Å or more, to under 3.6 Å, are 1 O–P from 3.72 to 1.65 Å, 1 O–Sr from 3.91 to 2.49 Å, 2 O–Sr from 3.02 to 2.56 Å, 2 O–O from 2.63 to 1.44 Å, 1 P–P from 4.64 to 3.19 Å, 1 O–P from 3.22 to 2.63 Å and 13 more, which may include new bonds. Further out, 2 P and 2 O move by 0.6 to 1.2 Å.", "The crystal's gap in r²SCAN is 5.26 eV, and the vacancy leaves 10.0 electrons in it, about 0.6 eV above the valence band (from 0.4 to 0.8 eV in this cell), and 2.0 empty states in it, about 4.5 eV above the valence band.", "A learned potential (PET-OMat) gave DFT its first guess. It also pushed the atoms around this vacancy to look for other minima, and the lowest that it reached in that way led DFT to a higher form. Eight further starting structures for DFT had a new bond or two between the vacancy's anions, or one anion moved into the empty site. One of the second kind gave the lowest form. Also relaxed: the same site from a starting structure with bonded anions, 0.27 eV higher (its largest move is O's 0.71 Å, its shortest new contact is O–O at 1.46 Å and its highest filled level lies about 0.6 eV above the valence band); the same site from a starting structure with bonded anions, 0.42 eV higher (its largest move is O's 1.47 Å, its shortest new contact is O–O at 1.48 Å and its highest filled level lies about 0.3 eV above the valence band); the same site from a pushed guess, 0.43 eV higher (its largest move is O's 0.62 Å); the same site from its first guess, 0.53 eV higher; the same site from a starting structure with bonded anions, 0.80 eV higher; the same site from a starting structure with an anion in the empty site, 1.67 eV higher."]}, "run_times": {"this_property": ["The learned potential PET-OMat, relaxations of a supercell with a vacancy (95 atoms, 1 defect position): 2.5 min on 16 vCPUs (AMD EPYC).", "r²SCAN relaxation in a fixed cell, 21 runs (6 k-points): from 33 s (95 atoms, spin-polarised, 8 steps) to 3.0 min (95 atoms, spin-polarised, 12 steps) on 16 vCPUs, summing to 32 min.", "r²SCAN single point, 39 runs (95 atoms): from 12 s (6 k-points) to 98 s (6 k-points, spin-polarised) on 16 vCPUs, summing to 33 min.", "r²SCAN single point, 2 runs (12 atoms): 9 s (48 k-points) and 15 s (128 k-points) on 4 vCPUs (Intel Xeon).", "r²SCAN single point, 4 runs (95 atoms, 6 k-points, spin-polarised): 3.5 to 5.4 min each on 16 vCPUs (Intel Xeon), summing to 18 min.", "Together these used 23 vCPU-hours.", "Its runs, timed or not, include those on the perfect crystal, but not any shared ones behind its element's energy."]}}